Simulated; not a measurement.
{"material": "amorphous W₆₁N₃₉", "family": "amorphous metals", "design": {"base": "W", "second": "N", "second_percent": 39, "third": null, "third_percent": 0, "fourth": null, "fourth_percent": 0}, "nominal_atomic_percent": {"N": 39.0, "W": 61.0}, "method": "One cell of this glass, which learned potentials quenched from the melt and DFT then relaxed. One cell's values scatter about the glass's. Where there is nitrogen, springs keep its atoms from pairing while a cell is hot, so a real melt might lose that nitrogen as gas. So fast a quench leaves more disorder than a real glass has, and the composition may really crystallise or unmix. VASP then calculated the cells in r²SCAN at one k-point, without spin. A cell counts as relaxed if no force is over 0.15 eV/Å. For the moduli, our DFT code relaxed the atoms of this cell further, to a tolerance of 0.01 eV/Å, in r²SCAN at one k-point, at VASP's volume and with spin treated as in VASP. No atom moved by more than 0.02 Å. Our DFT code then relaxed the atoms again under each of six strains, at ±1%. A cell gives no moduli if an atom then moves by over 0.15 Å. One k-point is coarse for a metal, so a finer mesh could move the moduli either way. The moduli are Voigt's averages, an upper bound. Neighbours are counted within the mean of their solid-angle shells (but within 0.4 Å of the sum of their covalent radii for a pair with N), and their means are over the atoms. The mean bond length averages each kind of bond's median. The formation energy is from the elements' crystals and molecules, whose runs had their own cutoff and k-meshes, with no correction.", "check_against_measurements": {"summary": "Against measurements on amorphous metals, this method's mean error, and its root-mean-square error in a change, were: density 3% high and 9% (31 cases); Young's modulus 9% low and 17% (58 cases, and 2 with no value). Over amorphous materials of all sorts, they were 1% high and 2% for 50 bond lengths, and 1% high and 13% for 53 coordination numbers. No formation energy or thermal conductivity was compared. Magnetisations were compared almost only for alloys rich in Fe, Co and Ni. The spins start parallel, so a dilute alloy can keep a moment here and really be no ferromagnet, as Co₄₅Y₅₅ did, with 0.12 T. Moduli for which DFT relaxed the atoms under strain, as here, weren't compared with measurements. In those that were, a learned potential proposed how the atoms shift, which relaxes them less fully, and so gives stiffer values. So this record's method is probably further below measured moduli, on average, than that comparison shows.", "properties": {"density": {"bar": "missed, with an error in a change of 9%, against a bar of 5.5% and 80% for predicting no change", "least_change_taken_as_resolved": "10%"}, "Young's modulus": {"bar": "unchecked", "least_change_taken_as_resolved": "22%"}}}, "atoms_in_the_cell": {"N": 40, "W": 62}, "density_g_per_cm3": 15.214, "youngs_modulus_gpa": 216.172, "mean_coordination": 8.745, "mean_bond_length_angstrom": 2.574, "formation_energy_ev_per_atom": -0.006, "bulk_modulus_gpa": 244.312, "shear_modulus_gpa": 79.914, "failures": [], "structure_from_the_learned_potential": {"cubic_cell_side_angstrom": 10.945, "positions_angstrom": {"N": [[3.774, 1.713, 4.295], [2.442, 8.073, 8.532], [4.688, 8.023, 9.733], [5.276, 9.552, 5.157], [1.204, 8.04, 2.699], [7.631, 10.605, 3.561], [0.159, 8.935, 7.306], [6.663, 6.752, 7.62], [5.167, 3.134, 8.18], [1.842, 9.704, 4.784], [6.989, 4.38, 10.259], [7.531, 1.993, 8.932], [8.416, 8.046, 4.242], [9.115, 9.028, 1.399], [9.554, 0.472, 9.652], [7.974, 8.688, 9.237], [1.489, 3.398, 9.091], [10.072, 6.566, 10.039], [10.898, 7.465, 4.699], [3.88, 5.408, 8.667], [8.222, 3.766, 1.376], [3.286, 7.644, 5.953], [4.852, 10.927, 2.953], [7.929, 0.413, 0.779], [10.592, 9.379, 10.116], [10.325, 3.901, 10.507], [1.044, 1.142, 3.846], [6.307, 0.948, 6.018], [4.916, 9.114, 1.18], [10.355, 10.001, 3.738], [7.786, 3.072, 5.186], [5.441, 1.059, 0.306], [8.123, 5.538, 4.146], [9.031, 10.587, 6.075], [1.457, 7.896, 0.158], [9.859, 6.099, 1.922], [10.658, 3.131, 5.877], [10.272, 1.939, 1.825], [7.212, 6.614, 1.051], [3.57, 7.877, 3.427]], "W": [[4.967, 4.428, 10.012], [6.065, 8.59, 8.53], [1.836, 4.567, 3.283], [4.409, 3.297, 3.299], [0.99, 4.709, 6.021], [10.03, 8.182, 2.905], [5.345, 7.674, 6.186], [6.529, 0.768, 2.227], [2.66, 6.339, 7.383], [6.312, 4.696, 1.404], [4.105, 2.615, 0.824], [7.529, 2.943, 3.047], [6.466, 4.603, 4.85], [10.133, 5.696, 4.057], [1.249, 10.212, 2.853], [0.856, 6.421, 1.476], [4.582, 2.179, 6.086], [0.328, 10.672, 8.601], [5.073, 10.466, 7.02], [5.376, 7.277, 0.571], [0.381, 2.432, 7.642], [8.731, 3.683, 9.156], [7.348, 9.369, 5.258], [8.165, 1.088, 4.923], [10.679, 6.938, 6.604], [8.72, 6.566, 8.494], [8.696, 5.512, 0.166], [2.96, 8.305, 1.503], [3.33, 9.772, 9.2], [1.925, 7.107, 4.496], [3.6, 10.744, 4.613], [9.077, 9.125, 7.539], [7.097, 7.019, 3.04], [9.319, 0.249, 2.454], [8.751, 9.846, 10.688], [10.487, 2.542, 3.983], [3.494, 5.191, 1.301], [5.724, 4.998, 7.328], [5.248, 8.883, 3.18], [0.467, 7.827, 9.145], [9.097, 4.237, 6.579], [0.141, 0.067, 5.417], [3.731, 4.83, 5.411], [2.97, 6.792, 10.108], [2.121, 9.168, 6.717], [0.27, 5.105, 8.875], [7.971, 6.756, 5.85], [3.772, 10.848, 1.029], [4.8, 1.426, 9.338], [9.073, 0.991, 7.802], [1.527, 3.97, 0.14], [6.95, 2.548, 7.109], [4.573, 6.139, 3.336], [2.586, 0.757, 7.294], [2.046, 2.383, 5.117], [1.224, 10.105, 0.206], [10.358, 4.037, 1.775], [3.108, 3.583, 7.846], [1.433, 1.723, 1.824], [2.19, 1.513, 9.922], [10.415, 1.819, 10.748], [7.091, 2.387, 0.095]]}}, "structure_relaxed_by_dft": {"cubic_cell_side_angstrom": 10.929, "positions_angstrom": {"N": [[3.767, 1.681, 4.348], [2.407, 8.026, 8.524], [4.594, 7.861, 9.723], [5.238, 9.465, 5.188], [1.179, 8.101, 2.655], [7.656, 10.714, 3.556], [0.13, 8.897, 7.378], [6.635, 6.723, 7.587], [5.197, 3.046, 8.064], [1.761, 9.661, 4.848], [6.961, 4.339, 10.139], [7.593, 1.98, 8.808], [8.346, 8.172, 4.255], [9.053, 9.168, 1.453], [9.43, 0.482, 9.701], [8.007, 8.572, 9.169], [1.537, 3.393, 9.07], [10.043, 6.549, 9.969], [10.838, 7.519, 4.654], [3.874, 5.336, 8.682], [8.185, 3.766, 1.272], [3.276, 7.653, 5.913], [4.882, 10.906, 3.044], [7.79, 0.413, 0.787], [10.502, 9.349, 10.169], [10.309, 3.971, 10.474], [1.056, 1.17, 3.842], [6.417, 0.782, 6.132], [4.887, 9.11, 1.172], [10.364, 10.041, 3.625], [7.927, 3.209, 5.19], [5.349, 1.148, 0.407], [8.108, 5.655, 4.104], [9.085, 10.595, 6.052], [1.398, 7.828, 0.164], [9.862, 6.113, 1.821], [10.839, 3.105, 5.859], [10.222, 1.958, 1.784], [7.233, 6.616, 1.058], [3.514, 7.822, 3.39]], "W": [[4.954, 4.277, 9.965], [6.031, 8.417, 8.622], [1.951, 4.452, 3.221], [4.588, 3.205, 3.356], [1.064, 4.765, 5.954], [9.902, 8.168, 2.95], [5.281, 7.619, 6.175], [6.499, 0.849, 2.275], [2.739, 6.297, 7.331], [6.266, 4.705, 1.323], [3.891, 2.611, 0.944], [7.573, 3.016, 3.027], [6.511, 4.648, 4.835], [10.11, 5.656, 4.032], [1.342, 10.183, 2.836], [0.96, 6.356, 1.738], [4.614, 1.98, 6.147], [0.263, 10.653, 8.647], [5.108, 10.314, 7.106], [5.373, 7.281, 0.565], [0.381, 2.423, 7.661], [8.745, 3.686, 9.099], [7.298, 9.541, 5.268], [8.306, 1.204, 4.901], [10.648, 6.96, 6.545], [8.709, 6.504, 8.475], [8.652, 5.521, 0.15], [2.933, 8.286, 1.443], [3.304, 9.735, 9.23], [1.882, 7.153, 4.473], [3.578, 10.676, 4.641], [9.018, 9.054, 7.446], [7.088, 7.075, 3.017], [9.287, 0.283, 2.334], [8.633, 9.832, 10.632], [10.508, 2.615, 3.947], [3.531, 5.265, 1.268], [5.739, 4.93, 7.285], [5.175, 8.864, 3.202], [0.428, 7.829, 9.188], [9.197, 4.317, 6.569], [0.156, 0.067, 5.39], [3.765, 4.767, 5.417], [2.877, 6.755, 10.061], [2.104, 9.109, 6.755], [0.3, 5.133, 8.808], [7.958, 6.849, 5.84], [3.738, 10.872, 1.244], [4.726, 1.463, 9.447], [9.082, 0.958, 7.774], [1.535, 4.011, 0.119], [7.047, 2.573, 6.978], [4.598, 6.14, 3.354], [2.577, 0.679, 7.328], [2.036, 2.348, 5.214], [1.236, 10.024, 0.171], [10.338, 4.069, 1.726], [3.114, 3.492, 7.791], [1.356, 1.674, 1.797], [2.138, 1.491, 9.935], [10.361, 1.888, 10.646], [7.081, 2.351, 0.035]]}}, "run_times": ["tight r²SCAN relaxation in our DFT code, 5 runs (98 to 102 atoms): 37 to 82 s each on 16 vCPUs (AMD EPYC, Intel Xeon).", "r²SCAN relaxations in our DFT code at a strain of each sign, 12 runs (98 to 102 atoms): 53 to 307 s each on 16 vCPUs (AMD EPYC, Intel Xeon)."]}